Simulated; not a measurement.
{"property": "core-level binding energies and their shifts (XPS)", "surface": "α-quartz SiO₂(10-10) with 7.6 vicinal silanols per nm²", "species": "O (oxygen atom), after a reaction on the surface. It has become HO2 (with OH from the slab, bonded to the surface's Si). Within the slab 1 Si–O bond opened.", "structure_from": "r²SCAN+rVV10 in our DFT code relaxed it, after a search with a learned potential. That search was for the whole adsorbate and met this product on the way, so other products may lie lower, and the barrier to it wasn't calculated. In that functional it lies at -1.58 eV from the clean slab and the free adsorbate.", "series": ["Core levels of the products of the adsorption of single atoms on α-quartz SiO₂(10-10) with 7.6 vicinal silanols per nm², changing the element", "Core levels of the products of the adsorption of OHx on α-quartz SiO₂(10-10) with 7.6 vicinal silanols per nm², changing the number of H", "Core levels of the products of the adsorption of O on hydroxylated SiO₂, changing its form and face"], "slab": "The slab was cut from the bulk crystal, with six planes of Si. Its lowest layers are held at the bulk's places, and their cut bonds are capped with OH. Its top was annealed with the learned potential PET-MAD-S 1.6, and r²SCAN+rVV10 then chose among several forms. Here its cell has 30 Si, 71 O and 20 H in all, on 1.31 nm², which makes 0.76 of the added species per nm².", "definition": "A binding energy is the energy that takes one electron out of that atom's core shell, with the other electrons relaxed and the nuclei held, as in the main line of an X-ray photoelectron spectrum (XPS). It counts from the clean face's vacuum level, with the substrate's own lines held where they are on the clean face, as spectra are aligned in practice. A measured spectrum counts from the sample's Fermi level, and so lies several eV lower, so it's the distances between the lines here, the substrate's included, that compare with one. A shift is this line less the other, so that a positive one is a higher binding energy. Its initial-state part is the change in the depth of the shell's Kohn–Sham level without a hole, and its final-state part is the rest, which is negative where the hole is better screened. Satellites, multiplets and vibrations are left out.", "method": "Plane-wave PAW DFT in VASP 6.6.1, in r²SCAN, HSE06 and PBEsol, all on that one structure, with a cutoff of 450 eV, real-space projectors, Gaussian smearing of 0.05 eV, the Γ point, and the Coulomb kernel cut off across the vacuum. The PAW files are Si_GW, O and H. Each energy is the difference of two self-consistent total energies, with and without the hole (ΔSCF). The hole is spherical and has no spin, and the rest of the core is frozen. The runs have no spin. The electron leaves the slab. Our own classical correction turns the thin slab, with a hole in every cell, into a thick solid with one hole. It treats the hole as a charge in a layered dielectric (after Komsa and Pasquarello, Phys. Rev. Lett. 110, 095505, 2013), whose permittivity is the slab's own answer to a field in r²SCAN. With a hole the bands' fillings are held, with few or no empty bands, so VASP's warnings of too few bands and of their order are expected. The energy is minimised until a step gains under 3 meV, or for at most 16 steps (twice, if those still gain over 30), in PBEsol from the ground state's orbitals, and then in each other functional from the last one's. That aims at the state which grows out of the ground state, though where the hole pulls an empty level down, electrons can drift into it. Charges are Bader's, from critic2, and count the hole's own. They're only a rough guide to a shift, since a hole makes its atom's basin swell, and the border between two atoms of one element moves easily. So a species' gain of Bader electrons overstates what the hole draws from the slab, most of all where its atom is bonded to the surface. A bond here is a distance within about 0.4 Å of the sum of two covalent radii.", "scale": "The calculation gives only differences, so each functional is made to match one measured line of each element, which no shift depends on: O 1s at 539.9 eV in H2O gas (as given by Ozaki et al., 2016); Si 2p3/2 at 107.1 eV in SiH4 gas (our estimate from the 107.3 eV that Ozaki et al., 2016 give for Si 2p, which we take for the doublet's centre).", "known_errors": "Our lab check was on OH, water and small molecules on oxides, half of them on TiO₂. r²SCAN missed 14 measured shifts between two lines of one element in one sample by 0.30 eV on average, or 11% of their mean size (HSE06 by 0.31 eV and PBEsol by 0.29 eV), and by 1.1 at most, and had the right sign in 14 of the 14 of 0.2 eV or more. It missed 4 distances between lines of unlike elements by 0.34 eV on average, or 0.16% (HSE06 by 0.26 eV and PBEsol by 0.53 eV), and by 0.5 at most. That met our own marks. It had no case like this one, with such a species on this sort of substrate, so these values' errors may be larger. On the molecules by which we chose the PAW files, r²SCAN's shifts differed on average from those of all-electron PySCF, whose whole core relaxes, by 0.03 eV for O (2%; 8 molecules; 0.05 eV in the final-state part alone) and 0.18 eV for Si (7%; 6 molecules; 0.11 eV in the final-state part alone). In tests on a few insulators and semiconductors, a line moved by 0.03 eV on average and 0.16 at most with the holes twice as far apart, at the same coverage (21 holes, in PBEsol); by 0.03 eV on average and 0.10 at most with a thicker slab (9 holes, in PBEsol); by 0.01 eV on average and 0.08 at most with a finer k-mesh (15 holes, in PBEsol); by 0.03 eV on average and 0.13 at most with a cutoff of 600 eV and exact projectors (9 holes, in r²SCAN). Between our thin slabs of one compound, the distance of the substrate's own lines from each other varies by up to about 0.4 eV (0.7 in SrTiO₃). No shift of a surface species from a free molecule was checked against measurements, and such a one also has the error of the face's vacuum level. The lines are for this coverage, and include the field of the species in the other cells. In three PBEsol tests outside metals, a quarter of the coverage moved a line by 0.14 to 0.37 eV, or 14 to 27% of the species' change to the vacuum level. A line also depends on its structure: bonds 0.02 Å shorter moved one molecule's Hf 4f by 0.22 eV.", "substrate": {"about": "Its own lines are of a hole on one atom near the clean slab's middle, which is only 5 Å under its outermost atoms, moved by their initial-state shifts to the mean of that element's atoms there.", "binding_energy_eV": {"Si 2p3/2": {"r²SCAN": 108.79, "HSE06": 108.83, "PBEsol": 108.53}, "O 1s": {"r²SCAN": 538.12, "HSE06": 538.09, "PBEsol": 538.08}}, "electronic_permittivity_in_the_slab's_middle_in_r²SCAN": 2.4, "change_of_the_vacuum_level_from_the_clean_face's_in_r²SCAN_eV": 0.09}, "lines": [{"line": "O 1s", "atom": "O1", "which_is": "O, bonded to O and Si of the surface", "atoms_like_it_with_itself": 1, "bond_lengths_ang": {"surface O": [1.46], "surface Si": [1.65]}, "height_over_the_clean_face's_outermost_heavy_atom_ang": 0.0, "doubt": "Its energy was slow to settle, probably as electrons drifted into a level that the hole pulls down. So every functional's value may include some or all of that transfer, and a measured line may be split, or lie higher. ", "binding_energy_eV": {"r²SCAN": 539.37, "HSE06": 539.43, "PBEsol": 539.41}, "shifts": [{"from": "the substrate's own line", "eV": {"r²SCAN": 1.25, "HSE06": 1.34, "PBEsol": 1.33}, "initial-state_part_in_r²SCAN_eV": 1.14, "final-state_part_in_r²SCAN_eV": 0.11}, {"from": "free H2O's O bonded to 2 H", "eV": {"r²SCAN": -0.53, "HSE06": -0.47, "PBEsol": -0.49}, "initial-state_part_in_r²SCAN_eV": 1.98, "final-state_part_in_r²SCAN_eV": -2.51}], "in_r²SCAN": {"bader_charge_without_and_with_the_hole_e": [-0.82, -0.42], "species'_gain_of_bader_electrons_with_the_hole": 0.6, "correction_for_the_hole's_images_already_included_eV": 2.44}}, {"line": "Si 2p3/2", "atom": "Si2", "which_is": "surface Si bonded to 3 O, and to O of the species", "atoms_like_it_with_itself": 1, "bond_lengths_ang": {"O": [1.61, 1.62, 1.62], "species O": [1.65]}, "height_over_the_clean_face's_outermost_heavy_atom_ang": -1.4, "binding_energy_eV": {"r²SCAN": 108.87, "HSE06": 108.93, "PBEsol": 108.62}, "shifts": [{"from": "the substrate's own line", "eV": {"r²SCAN": 0.08, "HSE06": 0.1, "PBEsol": 0.09}, "initial-state_part_in_r²SCAN_eV": -0.02, "final-state_part_in_r²SCAN_eV": 0.1}], "in_r²SCAN": {"bader_charge_without_and_with_the_hole_e": [3.22, 3.47], "correction_for_the_hole's_images_already_included_eV": 2.34}}, {"line": "O 1s", "atom": "O3", "which_is": "surface O bonded to H, and to O of the species", "atoms_like_it_with_itself": 1, "bond_lengths_ang": {"H": [0.99], "species O": [1.46]}, "hydrogen_bonds": ["accepted from O, 1.78 Å from the H", "donated to O, 1.74 Å from the H"], "height_over_the_clean_face's_outermost_heavy_atom_ang": 0.5, "doubt": "Its energy was slow to settle, probably as electrons drifted into a level that the hole pulls down. So every functional's value may include some or all of that transfer, and a measured line may be split, or lie higher. ", "binding_energy_eV": {"r²SCAN": 539.79, "HSE06": 539.89, "PBEsol": 539.75}, "shifts": [{"from": "the substrate's own line", "eV": {"r²SCAN": 1.68, "HSE06": 1.81, "PBEsol": 1.68}, "initial-state_part_in_r²SCAN_eV": 1.59, "final-state_part_in_r²SCAN_eV": 0.09}], "in_r²SCAN": {"bader_charge_without_and_with_the_hole_e": [-0.69, -0.42], "correction_for_the_hole's_images_already_included_eV": 2.45}}], "agreement_of_the_functionals": {"shifts_whose_sign_they_agree_on": 3, "shifts_whose_sign_they_disagree_on": 0, "other_shifts_within_0.1_eV_of_zero_in_one_or_more": 1, "their_mean_span": "0.07 eV, or 8% of the shifts' mean size"}, "clean_face's_top_atoms'_binding_energies_in_r²SCAN_eV": ["O bonded to H and Si, 0.0 Å deep: 538.27", "O bonded to H and Si, 0.3 Å deep: 538.90", "Si bonded to 4 O, 1.3 Å deep: 108.78", "O bonded to 2 Si, 1.1 Å deep: 538.25", "O bonded to 2 Si, 1.6 Å deep: 538.41", "O bonded to 2 Si, 2.6 Å deep: 538.11"], "structure": {"about": "In Å, with z along the outward normal. The atoms with lines are numbered, and the rest of the species and the slab's nearest atoms follow.", "cell_ang": [[11.121, 0.0, 0.0], [0.937, 11.766, 0.0], [0.0, 0.0, 20.0]], "atoms": ["O1 0.00 0.00 0.00", "Si2 0.34 -0.73 -1.44", "O3 1.14 0.79 0.44", "H 0.72 1.68 0.33", "O 1.43 -1.88 -1.20", "O 0.93 0.29 -2.54", "O -1.08 -1.40 -1.83", "H 2.82 0.44 -0.04", "O -0.47 2.79 -0.27", "O 3.73 0.31 -0.36", "Si 1.63 -3.45 -1.53", "Si -2.65 -1.08 -1.60", "H -1.40 2.69 -0.03", "Si 2.14 0.38 -3.63", "O -2.78 0.47 -1.21", "O 1.59 3.41 -1.70", "O 0.86 -3.80 -2.91", "O 2.42 -1.09 -4.23"]}, "run_times": ["the ground state of a slab in VASP, in PBEsol and then r²SCAN and then HSE06, with its answer to a field (121 atoms): 800 s on 16 vCPUs (Intel Xeon).", "a core hole of a slab in VASP, in PBEsol and then r²SCAN and then HSE06, 3 runs (121 atoms): 518 to 753 s each on 16 vCPUs (AMD EPYC, Intel Xeon)."]}